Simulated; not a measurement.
{"formula": "In6SnBi2", "space_group": "C2/m", "property": "relaxed structure and formation energy", "method": {"name": "r²SCAN+rVV10", "program": "dft"}, "notes": ["DFT took every step of the relaxation. No distortion of lower symmetry was looked for, except any that an order of spins or orbitals brings, so the crystal may be unstable against one.", "The values with spin–orbit coupling rest on a further run, with no atom moved. All the others leave it out.", "The hull is built from a list of measured and predicted phases of these elements, in the same method. Most of those were relaxed by a learned potential and then loosely by DFT, which in a few left the potential's cell as it was.", "Without spin–orbit coupling, which lowers free atoms of Tl, Pb, Bi and Po, the cohesive energy is too high.", "The states at the Fermi level are averaged over about 0.1 eV.", "A label such as In1 counts that element's sites, in the structure's order.", "The formation energy is relative to fcc In, grey Sn and rhombohedral Bi.", "Our list of phases has no other structure of this formula, so none was compared."], "caution": "Some of these results are doubtful; see the notes after them.", "values": {"formation_energy_eV_per_atom": 0.032, "energy_above_hull_meV_per_atom": 50, "cohesive_energy_eV_per_atom": 2.68, "band_gap_eV": 0.0, "states_at_fermi_level_per_eV_per_atom": 0.44, "unenhanced_sommerfeld_coefficient_mJ_per_K2_per_mol_of_atoms": 1.05, "density_g_per_cm3": 8.0, "volume_Å3_per_atom": 28.25, "magnetic_order": "none", "formation_energy_with_spin_orbit_eV_per_atom": 0.03, "band_gap_with_spin_orbit_eV": 0.0, "states_at_fermi_level_with_spin_orbit_per_eV_per_atom": 0.46, "dimensions_of_bonding": 3, "is_polar": false, "nearest_neighbours_Å": {"In–In": 3.05, "In–Bi": 3.1, "In–Sn": 3.14}, "neighbours": {"In1": "5 In (2 at 3.08, 1 at 3.16 and 2 at 3.63 Å), 1 Sn at 3.14 Å and 2 Bi at 3.20 Å", "In2": "5 In (1 at 3.05, 2 at 3.08 and 2 at 3.57 Å) and 3 Bi (2 at 3.10 and 1 at 3.17 Å)", "In3": "5 In (1 at 3.05, 2 at 3.11 and 2 at 3.63 Å), 1 Bi at 3.11 Å and 2 Sn at 3.14 Å", "Sn": "6 In at 3.14 Å and 4 Bi at 3.65 Å", "Bi": "6 In at 3.10 to 3.20 Å and 2 Sn at 3.65 Å"}, "lowest_mixture_of_other_formulas": [{"formula": "InBi", "space_group": "F-43m", "share_of_atoms": 0.444, "formation_energy_eV_per_atom": -0.04, "structure_is_from": "the Materials Project"}, {"formula": "In", "share_of_atoms": 0.444}, {"formula": "Sn", "share_of_atoms": 0.111}], "energy_above_that_mixture_meV_per_atom": 50}, "structure": {"cell": {"a": 13.691, "b": 4.248, "c": 8.811, "beta": 97.1}, "sites": [["In", "4i", 0.0583, 0, 0.666], ["In", "4i", 0.2801, 0, 0.3496], ["In", "4i", 0.3334, 0, 0.023], ["Sn", "2a", 0, 0, 0], ["Bi", "4i", 0.3858, 0, 0.69]], "relaxed_in": "r²SCAN+rVV10", "before_relaxation": {"source": "a calculated one from the Alexandria database", "space_group": "C2/m", "cell": {"a": 13.569, "b": 4.971, "c": 7.939, "beta": 104.96}, "sites": [["In", "4i", 0.1153, 0, 0.6757], ["In", "4i", 0.2239, 0, 0.3333], ["In", "4i", 0.3316, 0, 0.0024], ["Sn", "2a", 0, 0, 0], ["Bi", "4i", 0.4463, 0, 0.678]]}}, "notes_on_the_results": {"notes": ["The crystal's relaxation moved far from the starting structure.", "The InBi in the mixture lies 13 meV per atom below a measured form, which is in space group P4/nmm (COD 9008957).", "No moments survive from a start with parallel spins."], "on_the_method": {"known_error": "On compounds with a large volume per atom in our tests, it missed measured formation enthalpies by 0.06 eV per atom and volumes by 1.7% on average. Its competing phases and elements may have used any of our builds. Put on one zero, their energies agreed within 0.13 meV per atom in nine of ten, but about one magnetic run in fifty ended in another state."}}, "run_times": {"relaxation_and_ground_state": ["The learned potential PET-MAD, first guess at the structure, which DFT may not use (9 atoms): 20 s on 4 vCPUs (AMD EPYC).", "r²SCAN+rVV10 single point, 4 runs (9 atoms): from 11 s (120 k-points, light settings) to 15 s (36 k-points, spin-polarised) on 4 vCPUs (AMD EPYC), summing to 54 s.", "r²SCAN+rVV10 single point, 4 runs (9 atoms): from 8 s (120 k-points, spin-polarised, light settings) to 12 s (400 k-points) on 16 vCPUs (AMD EPYC), summing to 40 s.", "r²SCAN+rVV10 relaxation, 10 runs (9 atoms): from 8 s (72 k-points, 2 steps) to 60 s (400 k-points, 17 steps) on 16 vCPUs (AMD EPYC), summing to 4.9 min.", "r²SCAN+rVV10 single point with band energies (9 atoms, 200 k-points, bands at 277 k-points): 15 s on 16 vCPUs (AMD EPYC).", "r²SCAN+rVV10 single point with density of states (9 atoms, 96 k-points, 768-point k-mesh for the density of states): 17 s on 16 vCPUs (AMD EPYC).", "r²SCAN+rVV10+SOC single point with density of states (9 atoms, 96 k-points, 768-point k-mesh for the density of states): 44 s on 16 vCPUs (AMD EPYC).", "Together these used 1.9 vCPU-hours."]}}